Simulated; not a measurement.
{"formula": "PbI2", "space_group": "R-3m", "property": "infrared spectrum", "method": {"name": "r²SCAN+rVV10, from the harmonic vibrations at Γ and the Born charges, with the response to a field in r²SCAN", "program": "dft", "known_error": "In our tests of r²SCAN on 200 measured infrared and Raman lines of 41 crystals, half of the frequencies were within 1.6% and nine in ten within 7%, soft ones worst, but no intensity was compared with a measurement."}, "notes": ["By symmetry, the optical modes are A1g + Eg, seen in Raman spectra alone; and A2u + Eu, seen in infrared spectra alone.", "The lines are at their harmonic, transverse frequencies. Stability away from Γ wasn't calculated. Intensities are areas, averaged over directions and for a mole of the formula as it's written. A relative one has the largest as 100, and is null where symmetry forbids the line. Brackets give the direction of the field that is absorbed. Only the main shares of the kinetic energy are given.", "The values leave out spin–orbit coupling.", "The remaining notes are on the crystal's structure and ground state.", "Without spin–orbit coupling, the gap in r²SCAN+rVV10 of a halide of Tl or Pb is typically about 10% too narrow.", "With spin–orbit coupling a gap in r²SCAN+rVV10 is usually too narrow, so it needn't be nearer the real one than the gap without."], "structure": {"cell": {"a": 4.561, "c": 21.282}, "sites": [["Pb", "3a", 0, 0, 0], ["I", "6c", 0, 0, 0.245]], "relaxed_in": "r²SCAN+rVV10", "starting_structure": "a measured one from the Crystallography Open Database"}, "values": {"infrared_active_lines": 2, "strongest_line_cm-1": 60, "its_intensity_km_per_mol": 272, "total_intensity_km_per_mol": 304, "highest_polar_longitudinal_frequency_cm-1": 125, "lines": [{"frequency_cm-1": 60, "symmetry": "Eu (⊥ c)", "relative_intensity": 100, "raman_active": false, "kinetic_energy": "Pb 55%, I 45%"}, {"frequency_cm-1": 77, "symmetry": "Eg", "relative_intensity": null, "raman_active": true, "kinetic_energy": "I 100%"}, {"frequency_cm-1": 96, "symmetry": "A1g", "relative_intensity": null, "raman_active": true, "kinetic_energy": "I 100%"}, {"frequency_cm-1": 114, "symmetry": "A2u (∥ c)", "relative_intensity": 12, "raman_active": false, "kinetic_energy": "Pb 55%, I 45%"}]}, "ground_state": {"method": "r²SCAN+rVV10", "program": "dft", "energy_above_hull_meV_per_atom": 0, "magnetic_order": "none"}, "notes_on_the_results": {"notes": ["The Born charges, as means over directions and each element's atoms, are 3.30 for Pb and −1.65 for I. A line's dipole needn't follow from the mean Born charges, since their principal values run from 1.92 to 3.99 for Pb and from −2.00 to −0.96 for I."]}, "run_times": {"this_property": ["r²SCAN+rVV10 finite-difference Γ-point phonons with their ground state (3 atoms, 108 k-points): 19 s on 4 vCPUs (AMD EPYC).", "r²SCAN DFPT permittivity and Born charges with their ground state (3 atoms, 108 k-points, further k-points of its own for the field's response): 24 s on 4 vCPUs (AMD EPYC).", "Together these used 2.9 vCPU-minutes."]}}